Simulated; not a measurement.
{"formula": "Y3PdAl5", "space_group": "P-62m", "property": "orbital make-up of the electronic states", "method": {"name": "r²SCAN, with Löwdin's projections of the states", "program": "our DFT code", "known_error": "In our tests on 61 crystals, our DFT code and VASP agreed within 0.05 eV on a centre and 1 point on a share nine times in ten, but another choice of orbitals often changes a share by 10 to 60% of itself, and typically moves a centre by 0.1 eV, or by 0.3 for an early metal's d and 0.7 for a metal's p."}, "notes": ["Our DFT code projects the states on free atoms' orbitals, made orthogonal by Löwdin's method, and our own script averages over energy, so counts and shares are approximate.", "A shell's centre is the mean energy of the middle 80% of its filled states, over all its element's atoms, and its marks are the means around their 10% and 90% points. Its count includes its share of the bonds, so a formally empty shell has one too.", "Energies are from the Fermi level, and states are counted down to −12 eV, or −17 for Y 4d and Al 3p. A shell may have gaps between its marks, so its centre is a mean and needn't be a level. Weight in a distant band can pull a mark far out, and the centre too.", "Densities of states are of both spins, and are converged to about 5%, except beside narrow peaks and in dips. Those at the Fermi level are averaged over about 0.1 eV, so beside a steep edge they take in its tail.", "The rest of the states lies in shells that aren't named, such as most elements' outer s, or in no orbital, as between the atoms. Most metals' empty p shells aren't projected on, so their neighbours' counts and shares take in part of that weight.", "The d shell of Y is wide enough to take in part of the neighbours' states, so its weight in the filled states and at the Fermi level can be too high."], "structure": {"cell": {"a": 6.997, "c": 4.376}, "sites": [["Y", "3f", 0.4141, 0, 0], ["Pd", "1a", 0, 0, 0], ["Al", "2d", "1/3", "2/3", 0.5], ["Al", "3g", 0.7671, 0, 0.5]], "relaxed_in": "r²SCAN", "starting_structure": "a calculated one from the Alexandria database"}, "values": {"filled_shells": {"Y 4d": {"electrons_per_atom": 2.1, "centre_eV": -2.0, "lower_mark_eV": -5.4, "upper_mark_eV": -0.5}, "Pd 4d": {"electrons_per_atom": 9.2, "centre_eV": -3.74, "lower_mark_eV": -4.8, "upper_mark_eV": -2.5}, "Al 3p": {"electrons_per_atom": 2.3, "centre_eV": -2.59, "lower_mark_eV": -6.1, "upper_mark_eV": -0.7}}, "states_at_the_fermi_level_per_eV_per_atom": 0.29, "mean_states_per_eV_per_atom_in_ranges_from_the_fermi_level": {"−1.5 to 0 eV": 0.59, "−0.3 to 0 eV": 0.26, "0 to 0.3 eV": 0.31, "0 to 1.5 eV": 0.41}, "shares_at_the_fermi_level_percent": {"Y 4d": 55, "Al 3p": 32, "Pd 4d": 4, "the rest": 9}, "states_at_the_fermi_level_per_eV_per_atom_of_its_element": {"Y 4d": 0.48, "Pd 4d": 0.11, "Al 3p": 0.17}}, "ground_state": {"method": "r²SCAN", "program": "our DFT code", "energy_above_hull_meV_per_atom": 0, "magnetic_order": "none"}, "notes_on_the_results": {"notes": ["Within 1.5 eV of the Fermi level the density of states, per eV and atom and averaged over about 0.1 eV, is highest (1.17) at −0.95 eV. It stays above half of that from −1.28 to −0.68 eV. Within 1.5 eV of the Fermi level it is lowest (0.25) at −0.20 eV."]}, "run_times": {"this_property": ["Our DFT code, r²SCAN single point with density of states (9 atoms, 288 k-points, 1,815-point k-mesh for the density of states): 13 s on 16 vCPUs (AMD EPYC)."]}}